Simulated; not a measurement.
{"formula": "TiCuIn", "space_group": "Cmcm", "property": "plasma frequency and Fermi velocity", "method": {"name": "r²SCAN", "program": "The DFT code and BoltzTraP2 26.3.1", "known_error": "In our tests on 28 metals, its plasma frequencies missed the measured ones by 13% in the median and were mostly too high, most of all in the magnets Fe and FeSn, at 1.7 and 2.6 times the measured."}, "notes": ["BoltzTraP2 interpolated the bands from 2108 irreducible k-points. The sums over the Fermi surface are at 300 K, without spin–orbit coupling, averaged over magnetic domains. The plasma frequency is Drude's, unscreened. All electrons are taken to have one mean free path λ, which isn't calculated. Correlations that make electrons heavier are left out.", "These are the figures of the magnetic order that is given, and can change much with that order."], "caution": "The crystal's structure or ground state is in some doubt; see the notes after the results.", "values": {"plasma_frequency_eV": 2.59, "rms_fermi_velocity_1e5_m_per_s": 3.0, "resistivity_times_mean_free_path_1e-16_ohm_m2": 24.0, "lowest_plasma_frequency_eV": 1.97, "highest_plasma_frequency_eV": 3.3, "resistivity_times_mean_free_path_along_best_axis_1e-16_ohm_m2": 15.7, "resistivity_times_mean_free_path_along_worst_axis_1e-16_ohm_m2": 39.0}, "structure": {"cell": {"a": 4.271, "b": 10.818, "c": 4.254}, "sites": [["Ti", "4c", 0, 0.0958, 0.25], ["Cu", "4c", 0, 0.7541, 0.25], ["In", "4c", 0, 0.3998, 0.25]], "relaxed_in": "r²SCAN", "starting_structure": "a calculated one from the Open Quantum Materials Database"}, "ground_state": {"method": "r²SCAN", "program": "dft", "energy_above_hull_meV_per_atom": 43, "magnetic_order": "antiferromagnetic", "kind_of_order_is_decided_in_this_method": false}, "notes_on_the_results": {"notes": ["The plasma frequency is 3.30 eV along c, 2.31 along b and 1.97 along a, with a root mean square of 2.59. On their own k-mesh, these sums have 0.47 states per eV and atom at the Fermi level.", "The resistivity times λ is 15.7 × 10⁻¹⁶ Ω m² along c, 28.2 along b and 39.0 along a, with a harmonic mean of 24.0.", "The remaining notes are on the crystal's structure and ground state.", "The magnetic order is undecided, since the lowest states are too close to rank with confidence. DFT often gives a metal weak moments that the real one lacks, so this one's may not be real."]}, "run_times": {"this_property": ["r²SCAN single point with band energies, 11 runs (12 atoms, 480 k-points, spin-polarised): from 27 s (bands at 112 k-points) to 58 s (bands at 527 k-points) on 16 vCPUs (AMD EPYC), summing to 8.7 min.", "BoltzTraP2, band interpolation and Boltzmann transport, 4 runs (12 atoms, 12 bands): from 3 s (112 irreducible k-points) to 20 s (2,108 irreducible k-points) on 4 vCPUs (Intel Xeon), summing to 31 s.", "Together these used 2.3 vCPU-hours."]}}